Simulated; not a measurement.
{"formula": "Th7Te12", "space_group": "P-6", "property": "magnetic ground state among collinear orders", "method": {"name": "r²SCAN+rVV10", "program": "dft", "known_error": "On metals with no moment on V to Ni or in an f shell in our tests, it told rightly whether a magnet has a net moment or is an antiferromagnet in 4 of 7, gave moments to 7 of 18 that have no magnetic order, and made weak magnets' moments several times too large. Its competing phases and elements may have used any of our builds. Put on one zero, their energies agreed within 0.13 meV per atom in nine of ten, but about one magnetic run in fifty ended in another state."}, "notes": ["The moments are spins alone, and a site's is that within a sphere whose radius is about 0.4 of its atom's shortest bond.", "A label such as Th2 counts that element's sites, in the structure's order.", "The values with spin–orbit coupling rest on a further run, with no atom moved and the spins started along c. All the others leave it out.", "The polarisation is averaged over about 0.1 eV."], "caution": "Some of these results are doubtful; see the notes after them.", "values": {"magnetic_order": "ferrimagnetic", "kind_of_order_is_decided_in_this_method": true, "net_moment_μB_per_formula_unit": 0.15, "magnetisation_T": 0.003, "site_moments_μB": {"Th2": 0.06, "Th3": -0.03}, "spin_polarisation_at_fermi_level_percent": 18, "with_spin_orbit": {"net_spin_moment_μB_per_formula_unit": 0.28}, "without_it_on_the_same_k_points": {"net_spin_moment_μB_per_formula_unit": 0.31}, "list_of_orders": [{"order": "parallel spins", "energy_meV_per_magnetic_atom": 0}, {"order": "no moments", "energy_meV_per_magnetic_atom": 9.3}]}, "structure": {"cell": {"a": 12.517, "c": 4.359}, "sites": [["Th", "1a", 0, 0, 0], ["Th", "3j", 0.1617, 0.439, 0], ["Th", "3k", 0.4516, 0.2879, 0.5], ["Te", "3j", 0.2556, 0.2471, 0], ["Te", "3j", 0.5082, 0.1327, 0], ["Te", "3k", 0.0046, 0.2179, 0.5], ["Te", "3k", 0.1355, 0.6138, 0.5]], "relaxed_in": "r²SCAN+rVV10", "starting_structure": "a calculated one from the Materials Project"}, "ground_state": {"method": "r²SCAN+rVV10", "program": "dft", "energy_above_hull_meV_per_atom": 0}, "notes_on_the_results": {"notes": ["By their coarse meshes of k-points, the list's energies can be several meV off.", "Spins are parallel out to 4.46 Å, and opposed in all of the Th2–Th3 pairs at 5.33 Å and in all at 5.37 Å. The pairs that Te bridges at over 140° are Th–Te–Th at 6.09 Å (141°) and 6.23 Å (147°), all parallel. DFT often gives a metal weak moments that the real one lacks, so this one's may not be real.", "This is the lowest state found from eight collinear starts. The list's distances and energies, per magnetic atom, are from rougher runs with fewer k-points, on the structure relaxed from parallel spins. With the two compared states relaxed and with the full k-points, the best other state whose large spins aren't parallel lies 9.1 meV per magnetic atom higher. The atoms that count as magnetic here are 6/7 of the Th."]}}